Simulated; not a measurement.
{"formula": "BiMg2ZrO6", "space_group": "R3", "property": "phonon spectrum", "method": {"name": "harmonic phonons by finite displacements in r²SCAN", "program": "The DFT code for the forces and phonopy 4.13 for the interpolation, with our own scripts for the force constants and sums", "known_error": "In our tests of r²SCAN on magnetic insulators, mostly with a U, the highest optical frequency at Γ, without any longitudinal shift, was typically 1% from the measured one and at worst 35% (17 crystals), and the entropy, which lacks the spins' part, up to 22% too low (4)."}, "notes": ["The force constants are from frozen waves at 4 distinct wavevectors, on a superlattice that is at least 10 Å across.", "The sums over the modes are given whether or not the crystal survives to each temperature, and leave out anharmonicity, thermal expansion and the spins' part.", "An instability between the calculated wavevectors could be missed, as could a weak one to a uniform strain.", "The Debye temperature is that of a Debye spectrum with the same mean frequency, and can lie far from the usual one, which rests on the sound waves.", "The dispersion's lines are in the reciprocal axes of the conventional cell, and run from Γ up to the wave that doubles the primitive cell. A point with * is interpolated, which is least sure for the lowest branches, and can make a real mode imaginary. Without the LO–TO splitting, its longitudinal modes may be too low at ζ = 0, and any interpolated point is less sure.", "Wavevectors q are in the reciprocal axes of the conventional cell.", "The vibrations are calculated without spin–orbit coupling, which can shift them with such heavy atoms.", "The remaining notes are on the crystal's structure and ground state.", "r²SCAN can choose the wrong magnetic order, or give one to a crystal that really has none."], "caution": "Some of these results are doubtful; see the notes after them.", "structure": {"cell": {"a": 5.389, "c": 14.334}, "sites": [["Bi", "3a", 0, 0, 0], ["Mg", "3a", 0, 0, 0.2135], ["Mg", "3a", 0, 0, 0.7162], ["Zr", "3a", 0, 0, 0.5035], ["O", "9b", 0.029, 0.6708, 0.7804], ["O", "9b", 0.0612, 0.364, 0.2777]], "relaxed_in": "r²SCAN", "starting_structure": "a calculated one from the Alexandria database"}, "values": {"has_imaginary_modes": false, "highest_frequency_cm-1": 666, "optical_frequencies_at_gamma_cm-1": [155, 163, 163, 230, 260, 260, 275, 275, 298, 298, 311, 326, 338, 338, 360, 382, 382, 406, 406, 425, 449, 485, 485, 516, 516, 516, 637], "frequencies_at_zone_boundary_cm-1": {"q = (0, 1/2, 1)": [85, 93, 96, 134, 153, 181, 228, 239, 261, 267, 271, 286, 292, 310, 336, 346, 352, 361, 379, 395, 412, 433, 446, 459, 469, 492, 522, 535, 605, 662], "q = (1/2, 0, 1/2)": [93, 96, 104, 132, 150, 164, 235, 239, 262, 276, 284, 292, 308, 311, 318, 332, 350, 362, 375, 390, 414, 420, 437, 450, 480, 494, 538, 549, 616, 646], "q = (0, 0, 3/2)": [96, 96, 112, 136, 136, 157, 260, 260, 265, 266, 266, 277, 325, 325, 334, 334, 338, 375, 386, 386, 414, 414, 467, 481, 481, 509, 509, 517, 608, 659]}, "dispersion_cm-1": {"(ζ, 0, 0)": {"ζ = 0": [0, 0, 0, 155, 163, 163, 230, 260, 260, 275, 275, 298, 298, 311, 326, 338, 338, 360, 382, 382, 406, 406, 425, 449, 485, 485, 516, 516, 516, 637], "ζ = 3/4*": [85, 89, 108, 143, 152, 161, 238, 252, 258, 268, 280, 285, 308, 311, 324, 336, 348, 365, 380, 403, 412, 427, 441, 466, 485, 494, 517, 540, 584, 664], "ζ = 3/2": [85, 93, 96, 134, 153, 181, 228, 239, 261, 267, 271, 286, 292, 310, 336, 346, 352, 361, 379, 395, 412, 433, 446, 459, 469, 492, 522, 535, 605, 662]}, "(ζ, ζ, 0)": {"ζ = 0": [0, 0, 0, 155, 163, 163, 230, 260, 260, 275, 275, 298, 298, 311, 326, 338, 338, 360, 382, 382, 406, 406, 425, 449, 485, 485, 516, 516, 516, 637], "ζ = 1/3*": [90, 98, 103, 138, 155, 163, 231, 245, 258, 274, 282, 291, 297, 316, 326, 343, 356, 367, 376, 394, 403, 416, 435, 447, 471, 490, 537, 551, 612, 662], "ζ = 1/2": [85, 93, 96, 134, 153, 181, 228, 239, 261, 267, 271, 286, 292, 310, 336, 346, 352, 361, 379, 395, 412, 433, 446, 459, 469, 492, 522, 535, 605, 662]}, "(0, 0, ζ)": {"ζ = 0": [0, 0, 0, 155, 163, 163, 230, 260, 260, 275, 275, 298, 298, 311, 326, 338, 338, 360, 382, 382, 406, 406, 425, 449, 485, 485, 516, 516, 516, 637], "ζ = 3/4*": [62, 67, 80, 145, 152, 159, 245, 255, 261, 276, 278, 294, 299, 311, 336, 340, 345, 374, 375, 390, 407, 416, 450, 483, 483, 497, 504, 523, 526, 659], "ζ = 3/2": [96, 96, 112, 136, 136, 157, 260, 260, 265, 266, 266, 277, 325, 325, 334, 334, 338, 375, 386, 386, 414, 414, 467, 481, 481, 509, 509, 517, 608, 659]}}, "density_of_states": {"bin_width_cm-1": 40, "percent_of_modes": [0, 2, 8, 7, 3, 3, 12, 11, 10, 9, 9, 7, 6, 6, 1, 2, 3]}, "mean_frequency_cm-1": 336, "mean_frequency_by_element_cm-1": {"Bi": 124, "Mg": 318, "Zr": 214, "O": 398}, "debye_temperature_of_the_mean_frequency_K": 645, "widest_gap_cm-1": 45, "branch_groups": [{"branches": 3, "range_cm-1": [0, 112], "kinetic_energy_percent": {"Bi": 77}}, {"branches": 3, "range_cm-1": [132, 181], "kinetic_energy_percent": {"Zr": 56, "O": 20, "Bi": 13, "Mg": 11}}, {"branches": 23, "range_cm-1": [226, 616], "kinetic_energy_percent": {"O": 70, "Mg": 24}}, {"branches": 1, "range_cm-1": [637, 666], "kinetic_energy_percent": {"O": 96}}], "zero_point_energy_meV_per_atom": 62.5, "vibrational_free_energy_meV_per_atom": {"50 K": 62, "100 K": 61, "200 K": 53, "298 K": 37, "600 K": -48, "1000 K": -217}, "vibrational_entropy_J_per_K_mol_atoms": {"50 K": 1.0, "100 K": 4.0, "200 K": 11.8, "298 K": 18.9, "600 K": 34.3, "1000 K": 46.5}, "isochoric_heat_capacity_J_per_K_mol_atoms": {"50 K": 2.3, "100 K": 7.2, "200 K": 15.6, "298 K": 19.7, "600 K": 23.4, "1000 K": 24.4}, "isochoric_specific_heat_at_298_K_J_per_g_K": 0.444, "mean_on_site_force_constant_N_per_m": {"Bi": 270, "Mg": 157, "Zr": 319, "O": 165}, "rms_displacement_along_one_axis_at_298_K_Å": {"Bi": 0.063, "Mg": 0.074, "Zr": 0.061, "O": 0.077}, "rms_displacement_along_one_axis_at_0_K_Å": {"Bi": 0.028, "Mg": 0.05, "Zr": 0.033, "O": 0.056}, "rms_displacement_by_axis_at_298_K_Å": {"Bi": {"c": 0.066, "perpendicular to c": 0.061}, "Mg": {"c": 0.078, "perpendicular to c": 0.071}, "Zr": {"c": 0.065, "perpendicular to c": 0.059}, "O": {"c": 0.083, "perpendicular to c": 0.075}}}, "ground_state": {"method": "r²SCAN", "program": "dft", "energy_above_hull_meV_per_atom": 82, "magnetic_order": "ferromagnetic", "kind_of_order_is_decided_in_this_method": false}, "notes_on_the_results": {"notes": ["No Born charges could be had, so the LO–TO splitting is left out near Γ, and the top of each band of modes may be too low. So may the highest frequency, and any gap between the bands may be too wide or not be real.", "The zone's boundary is listed only where a wave doubles the cell. The softest mode there has 81% of its kinetic energy on Bi. Bi moves furthest.", "The forces are those of its calculated ferromagnetic order at 0 K.", "The remaining notes are on the crystal's structure and ground state.", "The magnetic order is undecided, since the lowest states are too close to rank with confidence.", "The gap depends on the order: in r²SCAN and on the same k-points, another state, with opposed spins and no net moment, has a gap that is 0.19 eV wider.", "In r²SCAN, a gap as narrow as this crystal's is often half the real one, or less.", "By the formula's charges, its Bi has a partly filled s shell, so in the real crystal those ions may split into two valences, and have no moments. In our tests the lowest forms of BaBiO₃, SrBiO₃ and BiO₂ had two Bi sites and no moments."]}, "run_times": {"this_property": ["r²SCAN single point, 93 runs (spin-polarised): from 21 s (10 atoms, 8×8×8 k-mesh) to 2.3 min (20 atoms, 256 k-points) on 16 vCPUs, summing to 1.9 h.", "PBEsol single point (10 atoms, 98 k-points, spin-polarised): 13 s on 4 vCPUs (Intel Xeon).", "PBEsol single point (10 atoms, 9×9×9 k-mesh, spin-polarised): 24 s on 16 vCPUs (Intel Xeon).", "PBEsol relaxation (10 atoms, 7×7×7 k-mesh, spin-polarised, 5 steps): 14 s on 16 vCPUs (Intel Xeon).", "PBEsol single point with band energies, 4 runs (10 atoms, 9×9×9 k-mesh, spin-polarised): from 19 s (bands at 30 k-points) to 59 s (bands at 1,171 k-points) on 16 vCPUs (Intel Xeon), summing to 2.1 min.", "phonopy, phonon spectrum and thermal properties from given force constants (10 atoms): 2 s on 4 vCPUs (AMD EPYC).", "phonopy, phonon density of states from given force constants (10 atoms): 2 s on 4 vCPUs (AMD EPYC).", "phonopy, phonon dispersion from given force constants (10 atoms): 1 s on 4 vCPUs (AMD EPYC).", "Together these used 31 vCPU-hours."]}}